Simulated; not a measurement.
{"step": "CH3O* → HCHO* + H*", "face": "NiSi(111)", "about": "Part of a network of reactions for the thermal atomic layer deposition of NiSi on itself. The slab was cut from the crystal at rev-vdW-DF2's lattice (a = 5.156, b = 3.364, c = 5.600 Å), and is 8.2 Å thick, with its lowest 57% of atoms held and Ni and Si outermost. In rev-vdW-DF2 it had the lowest surface energy, by only 1 to 3%, of 39 endings of 9 low-index faces that aren't polar, each in its smallest cell, at chemical potentials midway between those of the film's equilibria with its two neighbouring solids. In rev-vdW-DF2's tests of this slab with Cl, CO and an adatom, a finer k-mesh than the energies' moved an energy of adsorption by up to 0.01 eV (0.8%), a wider cell (where the site was the same) by 0.009 eV (0.7%), and more held layers by 0.03 eV (2.3%), where the percentages are of those energies' mean size.", "method": "Plane-wave PAW DFT in our DFT code. rev-vdW-DF2 made the structures and vibrations, from starts that learned potentials proposed, and r²SCAN+rVV10, optB88-vdW and RPBE are single points on those structures. optB88-vdW is close kin to rev-vdW-DF2, so their agreement shows little, and RPBE has no dispersion, so it binds large fragments too weakly. A star marks what is adsorbed. Each fragment is alone in its cell on a clean face, where a film that grows is crowded and rough. Energies are electronic, with no zero-point energy unless they say so. The slab is Ni42Si48, with its lowest 51 atoms held, in a cell of 1.16 nm² by 25 Å, with a dipole correction. Its k-mesh is 2×2 shifted for structures and 3×3 shifted for energies, which are extrapolated from a Gaussian smearing of 0.2 eV. Each energy had a search for lower electronic states. rev-vdW-DF2's also tested for a magnet, and the other methods have spin only where it found one. Wavenumbers are with the slab held still, so by the reduced mass the stretch of a bond to one of its atoms is too low, by up to about half where that atom is much the lighter. Reactants and products are each at their lowest found, and apart, from runs that aren't among those timed here. Atoms count as bonded within 1.22 times the sum of their covalent radii plus 0.1 Å, and hollows of different stacking aren't told apart.", "search": "The learned potential PET-MAD began 18 scans and 40 guesses with the bonds half made, and refined the lowest, which it also tried at 24 other places. Another learned potential climbed from 32 copies of the lowest tops. DFT tried 2 of the lowest paths, and a lower one may exist. Moves between sites and conformers are taken to be faster than the step. One calculator jumped between all these structures, which is the likely cause of any warning on its trajectory's energy.", "known_errors": ["Against 15 barriers of small molecules on Ru, Rh, Ir and NiAl, derived from measurements (three are those of functionals that match molecular beams, one of them RPBE), the mean absolute error was 0.41 eV (46% of the mean size) in rev-vdW-DF2, 0.50 (55%) in r²SCAN+rVV10, 0.35 (39%) in optB88-vdW and 0.16 (18%) in RPBE. On average rev-vdW-DF2 put the 7 from the gas 0.56 eV (77%) too low, the 5 splittings on the surface 0.29 eV (31%) too low and the 3 recombinations 0.28 eV (22%) too high. In rev-vdW-DF2, 29 differences between them of over 0.2 eV (0.87 on average) were 58% off, and 86% had the right sign. So rev-vdW-DF2 missed our pass mark (0.2 eV and 25%, with differences under 50% off and 85% right in sign). RPBE met it. Trends between faces are barely tested. No measured case had a halogen, a precursor or a large ligand, or was on Mo or a silicide.", "A random 162 steps were searched again on PET-MAD alone, about three times as hard and from another seed. In rev-vdW-DF2 its top was over 0.1 eV lower (about 14% of a typical barrier) in 24, and that much higher in 11. Only 10 of the lower ones were converged saddles that lead to the products, and those were at most 0.5 eV lower.", "As a test of the program alone, VASP made r²SCAN+rVV10 single points on the same structures for 1099 steps of smaller fragments without spin. Its barriers differed from our DFT code's by a mean 0.004 eV (0.6% of their mean size), and by at most 0.03."], "outcome": "The top is a saddle that was converged on DFT's forces, with a negative curvature along its mode. DFT relaxations from its two sides gave the structures before and after it. Those could stop at 0.05 eV/Å, so either may be a shelf and no true minimum.", "top_above_the_reactants_eV": {"rev-vdW-DF2": 1.56, "r²SCAN+rVV10": 1.59, "optB88-vdW": 1.66, "RPBE": 1.7, "range": "0.14 eV, 9% of their mean size (0.10 eV without RPBE)"}, "reaction_energy_eV": {"rev-vdW-DF2": -0.13, "r²SCAN+rVV10": -0.22, "optB88-vdW": -0.12, "RPBE": -0.01, "range": "0.21 eV, 175% of their mean size (0.10 eV without RPBE)", "signs": "too near zero to tell"}, "rates": {"about": "By transition-state theory, at kT/h over the highest in free energy of the top and the two sides, with no tunnelling, diffusion or count of equivalent paths. Where two fragments meet, a constant is per site, and is to be multiplied by both coverages. The adsorbate's atoms vibrate harmonically on a rigid slab, with imaginary modes and those under 50 cm⁻¹ raised to that, which understates the entropy of what is loosely bound.", "°C": [200, 300, 400], "forward": {"rev-vdW-DF2_zero_point_change_to_the_top_eV": -0.19, "rev-vdW-DF2_prefactor_over_the_top_at_300_°C_per_s": "7.7e+11", "log10_rate_constant_per_s": {"rev-vdW-DF2": [-2.8, -0.2, 1.7], "r²SCAN+rVV10": [-3.1, -0.5, 1.4], "optB88-vdW": [-3.8, -1.0, 0.9], "RPBE": [-4.3, -1.4, 0.6], "range": [1.5, 1.2, 1.1], "range_without_RPBE": [1.0, 0.8, 0.8]}}, "backward": {"rev-vdW-DF2_zero_point_change_to_the_top_eV": -0.09, "rev-vdW-DF2_prefactor_over_the_top_at_300_°C_per_s": "1.5e+13", "log10_rate_constant_per_s": {"rev-vdW-DF2": [-4.0, -0.9, 1.2], "r²SCAN+rVV10": [-5.3, -2.0, 0.3], "optB88-vdW": [-5.0, -1.7, 0.5], "RPBE": [-4.2, -1.1, 1.1], "range": [1.3, 1.1, 0.9], "range_without_RPBE": [1.3, 1.1, 0.9]}}}, "in_rev-vdW-DF2": {"apart": {"CH3O*": "O to 1 Si", "HCHO*": "C to 1 Si; O to 1 Si", "H*": "H to 1 Si"}, "along_the_path": {"before": {"eV_against_the_top_on_the_structures_mesh": -1.52, "parting_C1–H2_Å": 1.1, "bonded": "O to 1 Si"}, "top": {"eV_against_the_top_on_the_structures_mesh": 0.0, "parting_C1–H2_Å": 1.67, "bonded": "H to 1 Ni and 1 Si; O to 1 Si"}, "after": {"eV_against_the_top_on_the_structures_mesh": -0.94, "parting_C1–H2_Å": 2.51, "bonded": "C to 1 Si; H to 1 Ni and 1 Si; O to 1 Si"}}, "at_the_top": {"bonds_to_the_slab_Å": {"H2–Si(s)": [1.7], "H2–Ni(s)": [1.78], "O5–Si(s)": [1.7]}, "own_bonds_Å": {"C1–H3": 1.1, "C1–H4": 1.1, "C1–O5": 1.36}, "bader_charge_e": -1.08, "bader_charges_e": {"C1": 0.41, "H2": -0.27, "H3": 0.06, "H4": 0.05, "O5": -1.33}, "work_function_eV": {"clean": 4.92, "with_it": 4.65}, "d_band_centre_of_the_bonded_atoms_when_clean_eV": -2.02, "largest_move_of_a_slab_atom_Å": 0.16, "wavenumbers_cm-1": "1000i 125 162 195 326 498 670 703 938 1139 1166 1365 1441 2913 2999", "structure_Å": "C1 0.00 0.00 1.79; H2 -1.10 0.62 0.71; H3 -0.52 0.70 2.47; H4 -0.07 -1.05 2.13; O5 1.26 0.43 1.50; Si(s) -1.11 -0.80 -0.22; Ni(s) -2.52 1.13 -0.25; Si(s) 2.03 0.23 -0.01"}}, "run_times": ["a search for a fragment's poses with the learned potential PET-MAD (95 atoms): 222 s on 16 vCPUs (AMD EPYC).", "a search for a step's saddles with the learned potential PET-MAD (95 atoms): 1,129 s on 16 vCPUs (AMD EPYC).", "rev-vdW-DF2 search for a saddle and its ends in our DFT code, with the learned potential PET-MAD choosing the steps (95 atoms): 1,192 s on 16 vCPUs (AMD EPYC).", "rev-vdW-DF2 relaxation of a slab in our DFT code (90 atoms): 40 s on 16 vCPUs (AMD EPYC).", "rev-vdW-DF2 single point on a slab in our DFT code, with a search for lower electronic states, 3 runs (90 to 95 atoms): 27 to 482 s each on 16 vCPUs (AMD EPYC).", "r²SCAN+rVV10 single point on a slab in our DFT code, with a search for lower electronic states, 2 runs (90 to 95 atoms): 126 to 228 s each on 16 vCPUs (AMD EPYC).", "optB88-vdW single point on a slab in our DFT code, with a search for lower electronic states, 2 runs (90 to 95 atoms): 44 to 102 s each on 16 vCPUs (AMD EPYC).", "RPBE single point on a slab in our DFT code, with a search for lower electronic states, 2 runs (90 to 95 atoms): 29 to 58 s each on 16 vCPUs (AMD EPYC).", "searches for saddles and their ends with a learned potential, and not DFT (95 atoms): 19 s on one shared H100.", "rev-vdW-DF2 force constants of an adsorbate by finite differences in our DFT code (95 atoms): 594 s on 16 vCPUs (AMD EPYC)."]}